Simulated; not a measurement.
{"series": "Ions by the loss of O from MOBr4, in the gas", "what_changes": "the central atom, M", "about": "These values are gathered from the members' own records, and the series may have further members that aren't given here. A pair of members is compared in the methods that have both. The methods disagree on it if two put it in opposite orders, each by more than any stated margin, and it's otherwise too close to tell if one is within that margin. Signs are counted likewise. A percentage is null where the mean size is within the margin. Agreement between methods doesn't show that they're right.", "quantities": [{"quantity": "the threshold at 0 K of dissociative attachment, with the electron on what is lost, in eV", "methods_and_checks": ["A threshold is the least energy that an electron has to bring for the parts at rest, with no barrier or resonance calculated, and a negative one means that the step gives out energy. Single points in PySCF, in a triple-zeta basis with diffuse functions (quadruple zeta for CCSD(T)), on ωB97X-D3(BJ) structures, with a shared spin–orbit shift and, unless the value is vertical, zero-point energy. A member may never have been made. Each ion has the lowest form that any start reached. Other isomers weren't searched for, and may lie lower. Thresholds of attachment aren't checked against measurements."], "members": [{"member": "e⁻ + MoOBr4 → MoBr4 + O⁻", "note": "ωB97M-V is 0.56 eV from CCSD(T) for this value, so the main value is unsure. CCSD(T) is unsure, since its triples move it by 0.79 eV for this value.", "ωB97M-V": 2.77, "PBE0-D3(BJ)": 3.0, "r²SCAN-D4": 3.38, "B2GP-PLYP-D3(BJ)": 3.62, "CCSD(T)": 3.33}, {"member": "e⁻ + WOBr4 → WBr4 + O⁻", "note": "ωB97M-V is 0.43 eV from CCSD(T) for this value, so the main value is unsure. CCSD(T) is unsure, since its triples move it by 0.61 eV for this value.", "ωB97M-V": 4.15, "PBE0-D3(BJ)": 4.38, "r²SCAN-D4": 4.67, "B2GP-PLYP-D3(BJ)": 4.84, "CCSD(T)": 4.58}, {"member": "e⁻ + RuOBr4 → RuBr4 + O⁻", "note": "ωB97M-V is 0.60 eV from CCSD(T) for this value, so the main value is unsure. CCSD(T) is unsure, since its triples move it by 0.69 eV for this value.", "ωB97M-V": 1.54, "PBE0-D3(BJ)": 1.78, "r²SCAN-D4": 2.15, "B2GP-PLYP-D3(BJ)": 2.5, "CCSD(T)": 2.14}, {"member": "e⁻ + IrOBr4 → IrBr4 + O⁻", "note": "The methods disagree on the spin of IrBr4: the quartet is lower in r²SCAN-D4, by up to 0.08 eV. The relaxed IrBr4 is taken as the doublet in every method. ωB97M-V is 0.37 eV from CCSD(T) for this value, so the main value is unsure.", "ωB97M-V": 1.41, "PBE0-D3(BJ)": 1.65, "r²SCAN-D4": 2.0, "B2GP-PLYP-D3(BJ)": 1.88, "CCSD(T)": 1.78}], "agreement": {"margin": 0.05, "all methods": {"on_each_member's_sign": {"agree": 4, "disagree": 0}, "on_each_pair's_order": {"agree": 6, "disagree": 0}}, "PBE0-D3(BJ) against ωB97M-V": {"on_each_member's_sign": {"agree": 4, "disagree": 0}, "on_each_pair's_order": {"agree": 6, "disagree": 0}, "mean_difference": 0.235, "mean_absolute_difference_as_percent_of_the_mean_size": 9.5, "mean_absolute_difference_in_changes_between_members_as_percent_of_their_mean_size": 0.4}, "r²SCAN-D4 against ωB97M-V": {"on_each_member's_sign": {"agree": 4, "disagree": 0}, "on_each_pair's_order": {"agree": 6, "disagree": 0}, "mean_difference": 0.582, "mean_absolute_difference_as_percent_of_the_mean_size": 23.6, "mean_absolute_difference_in_changes_between_members_as_percent_of_their_mean_size": 3.1}, "B2GP-PLYP-D3(BJ) against ωB97M-V": {"on_each_member's_sign": {"agree": 4, "disagree": 0}, "on_each_pair's_order": {"agree": 6, "disagree": 0}, "mean_difference": 0.742, "mean_absolute_difference_as_percent_of_the_mean_size": 30.1, "mean_absolute_difference_in_changes_between_members_as_percent_of_their_mean_size": 17.2}, "CCSD(T) against ωB97M-V": {"on_each_member's_sign": {"agree": 4, "disagree": 0}, "on_each_pair's_order": {"agree": 6, "disagree": 0}, "mean_difference": 0.49, "mean_absolute_difference_as_percent_of_the_mean_size": 19.9, "mean_absolute_difference_in_changes_between_members_as_percent_of_their_mean_size": 8.7}}}, {"quantity": "the threshold at 0 K of dissociative ionisation, in eV", "methods_and_checks": ["A threshold is the least energy that an electron has to bring for the parts at rest, with no barrier or resonance calculated, and a negative one means that the step gives out energy. Single points in PySCF, in a triple-zeta basis with diffuse functions (quadruple zeta for CCSD(T)), on ωB97X-D3(BJ) structures, with a shared spin–orbit shift and, unless the value is vertical, zero-point energy. A member may never have been made. Each ion has the lowest form that any start reached. Other isomers weren't searched for, and may lie lower. The check that follows covers only the members that are marked as within it. On 16 measured thresholds of dissociative ionisation (of halomethanes, three hydrides and three carbonyls), ωB97M-V is off by a mean of 0.25 eV (2.1%), which passes the limit of 3% that was set beforehand, as do its trends."], "members": [{"member": "e⁻ + MoOBr4 → MoBr4⁺ + O + 2 e⁻", "ωB97M-V": 12.87, "PBE0-D3(BJ)": 12.78, "r²SCAN-D4": 13.1, "B2GP-PLYP-D3(BJ)": 13.09, "CCSD(T)": 13.11}, {"member": "e⁻ + WOBr4 → WBr4⁺ + O + 2 e⁻", "ωB97M-V": 13.62, "PBE0-D3(BJ)": 13.53, "r²SCAN-D4": 13.83, "B2GP-PLYP-D3(BJ)": 13.81, "CCSD(T)": 13.79}, {"member": "e⁻ + RuOBr4 → RuBr4⁺ + O + 2 e⁻", "ωB97M-V": 12.29, "PBE0-D3(BJ)": 12.05, "r²SCAN-D4": 12.29, "B2GP-PLYP-D3(BJ)": 12.56, "CCSD(T)": 12.55}, {"member": "e⁻ + IrOBr4 → IrBr4⁺ + O + 2 e⁻", "ωB97M-V": 11.78, "PBE0-D3(BJ)": 11.67, "r²SCAN-D4": 11.94, "B2GP-PLYP-D3(BJ)": 11.73, "CCSD(T)": 11.87}], "agreement": {"margin": 0.05, "all methods": {"on_each_member's_sign": {"agree": 4, "disagree": 0}, "on_each_pair's_order": {"agree": 6, "disagree": 0}}, "PBE0-D3(BJ) against ωB97M-V": {"on_each_member's_sign": {"agree": 4, "disagree": 0}, "on_each_pair's_order": {"agree": 6, "disagree": 0}, "mean_difference": -0.132, "mean_absolute_difference_as_percent_of_the_mean_size": 1.0, "mean_absolute_difference_in_changes_between_members_as_percent_of_their_mean_size": 7.7}, "r²SCAN-D4 against ωB97M-V": {"on_each_member's_sign": {"agree": 4, "disagree": 0}, "on_each_pair's_order": {"agree": 6, "disagree": 0}, "mean_difference": 0.15, "mean_absolute_difference_as_percent_of_the_mean_size": 1.2, "mean_absolute_difference_in_changes_between_members_as_percent_of_their_mean_size": 12.1}, "B2GP-PLYP-D3(BJ) against ωB97M-V": {"on_each_member's_sign": {"agree": 4, "disagree": 0}, "on_each_pair's_order": {"agree": 6, "disagree": 0}, "mean_difference": 0.158, "mean_absolute_difference_as_percent_of_the_mean_size": 1.4, "mean_absolute_difference_in_changes_between_members_as_percent_of_their_mean_size": 16.2}, "CCSD(T) against ωB97M-V": {"on_each_member's_sign": {"agree": 4, "disagree": 0}, "on_each_pair's_order": {"agree": 6, "disagree": 0}, "mean_difference": 0.19, "mean_absolute_difference_as_percent_of_the_mean_size": 1.5, "mean_absolute_difference_in_changes_between_members_as_percent_of_their_mean_size": 9.5}}}, {"quantity": "the threshold at 0 K of dissociative attachment, with the electron on what remains, in eV", "methods_and_checks": ["A threshold is the least energy that an electron has to bring for the parts at rest, with no barrier or resonance calculated, and a negative one means that the step gives out energy. Single points in PySCF, in a triple-zeta basis with diffuse functions (quadruple zeta for CCSD(T)), on ωB97X-D3(BJ) structures, with a shared spin–orbit shift and, unless the value is vertical, zero-point energy. A member may never have been made. Each ion has the lowest form that any start reached. Other isomers weren't searched for, and may lie lower. Thresholds of attachment aren't checked against measurements."], "members": [{"member": "e⁻ + MoOBr4 → MoBr4⁻ + O", "note": "ωB97M-V is 0.63 eV from CCSD(T) for this value, so the main value is unsure. CCSD(T) is unsure, since its triples move it by 1.29 eV for this value.", "ωB97M-V": 1.18, "PBE0-D3(BJ)": 1.57, "r²SCAN-D4": 2.25, "B2GP-PLYP-D3(BJ)": 2.32, "CCSD(T)": 1.81}, {"member": "e⁻ + WOBr4 → WBr4⁻ + O", "note": "ωB97M-V is 0.44 eV from CCSD(T) for this value, so the main value is unsure. CCSD(T) is unsure, since its triples move it by 0.97 eV for this value.", "ωB97M-V": 3.14, "PBE0-D3(BJ)": 3.48, "r²SCAN-D4": 4.07, "B2GP-PLYP-D3(BJ)": 4.04, "CCSD(T)": 3.58}, {"member": "e⁻ + RuOBr4 → RuBr4⁻ + O", "note": "The methods disagree on the spin of RuBr4⁻: the sextet is lower in r²SCAN-D4, by up to 0.05 eV. The relaxed RuBr4⁻ is taken as the quartet in every method. ωB97M-V is 0.63 eV from CCSD(T) for this value, so the main value is unsure. Its own record has more doubts.", "ωB97M-V": -1.06, "PBE0-D3(BJ)": -0.75, "r²SCAN-D4": -0.11, "B2GP-PLYP-D3(BJ)": 0.35, "CCSD(T)": -0.42}, {"member": "e⁻ + IrOBr4 → IrBr4⁻ + O", "note": "ωB97M-V is 0.43 eV from CCSD(T) for this value, so the main value is unsure. CCSD(T) is unsure, since its triples move it by 0.85 eV for this value.", "ωB97M-V": -1.7, "PBE0-D3(BJ)": -1.23, "r²SCAN-D4": -0.6, "B2GP-PLYP-D3(BJ)": -0.86, "CCSD(T)": -1.27}], "agreement": {"margin": 0.05, "all methods": {"on_each_member's_sign": {"agree": 3, "disagree": 1}, "on_each_pair's_order": {"agree": 6, "disagree": 0}}, "PBE0-D3(BJ) against ωB97M-V": {"on_each_member's_sign": {"agree": 4, "disagree": 0}, "on_each_pair's_order": {"agree": 6, "disagree": 0}, "mean_difference": 0.378, "mean_absolute_difference_as_percent_of_the_mean_size": 21.3, "mean_absolute_difference_in_changes_between_members_as_percent_of_their_mean_size": 3.2}, "r²SCAN-D4 against ωB97M-V": {"on_each_member's_sign": {"agree": 4, "disagree": 0}, "on_each_pair's_order": {"agree": 6, "disagree": 0}, "mean_difference": 1.01, "mean_absolute_difference_as_percent_of_the_mean_size": 57.2, "mean_absolute_difference_in_changes_between_members_as_percent_of_their_mean_size": 3.8}, "B2GP-PLYP-D3(BJ) against ωB97M-V": {"on_each_member's_sign": {"agree": 3, "disagree": 1}, "on_each_pair's_order": {"agree": 6, "disagree": 0}, "mean_difference": 1.07, "mean_absolute_difference_as_percent_of_the_mean_size": 60.6, "mean_absolute_difference_in_changes_between_members_as_percent_of_their_mean_size": 11.6}, "CCSD(T) against ωB97M-V": {"on_each_member's_sign": {"agree": 4, "disagree": 0}, "on_each_pair's_order": {"agree": 6, "disagree": 0}, "mean_difference": 0.535, "mean_absolute_difference_as_percent_of_the_mean_size": 30.2, "mean_absolute_difference_in_changes_between_members_as_percent_of_their_mean_size": 4.9}}}]}